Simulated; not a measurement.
{"step": "N2H4* → 2 NH2*", "covered_by": "(Cp)*, 4 in the cell, or 2.4 a nm²", "abbreviations": {"Cp": "cyclopentadienyl, C5H5"}, "face": "Mo(321)", "about": "Part of a network of reactions for the thermal atomic layer deposition of Mo on itself. The slab was cut from the crystal at rev-vdW-DF2's lattice (a = 3.149 Å), and is 8.2 Å thick, with its lowest 45% of atoms held. It has narrow (110) terraces, between close-packed steps. In rev-vdW-DF2's tests of this slab with Cl, CO and an adatom, a finer k-mesh than the energies' moved an energy of adsorption by up to 0.02 eV (0.9%), a wider cell (where the site was the same) by 0.010 eV (0.5%), and more held layers by 0.007 eV (0.4%), where the percentages are of those energies' mean size.", "method": "Plane-wave PAW DFT in our DFT code. rev-vdW-DF2 made the structures and vibrations, from starts that learned potentials proposed, and r²SCAN+rVV10, optB88-vdW and RPBE are single points on those structures. optB88-vdW is close kin to rev-vdW-DF2, so their agreement shows little. RPBE has no dispersion, so it binds large fragments too weakly, to the slab and to each other. A star marks what is adsorbed. Energies are electronic, with no zero-point energy unless they say so. PET-MAD ran with D3 dispersion. The slab is Mo99, with its lowest 45 atoms held, in a cell of 1.67 nm² by 25 Å, with a dipole correction. Its k-mesh is 2×2 shifted for structures and 2×2 shifted for energies, which are extrapolated from a Gaussian smearing of 0.2 eV. Each energy had a search for lower electronic states. rev-vdW-DF2's also tested for a magnet, and the other methods have spin only where it found one. In a bond or a structure the slab's atoms are marked (s) and the layer's (l), and z is from the slab's highest atom under the layer alone. Atoms count as bonded within 1.22 times the sum of their covalent radii plus 0.1 Å, and hollows of different stacking aren't told apart. Wavenumbers are with the slab held still, so by the reduced mass the stretch of a bond to one of its atoms is too low, by up to about half where that atom is much the lighter. The layer is held still too, so the stretch of a heavy atom's bond to one of its light atoms can be several times too low. The layer's copies are spectators, and whatever the equation names is added to them. Every structure has that same count, which stay whole on the slab but are arranged anew, and its energy is taken against the layer alone, as its own search arranged it, which needn't be the lowest way. What is added can squeeze the spectators into the rest of a small cell, which can cost more than on a wide face at this coverage. Only a metal atom that is added, bare or in a complex, may bond to spectators, and not if one of its ligands is their like. Any other bond to one counts as another species, and so as another step. Whether such a layer would form, or last at a process's temperature, isn't tested here. Each reactant and product is at its lowest found, in a cell of its own with the whole layer.", "the_layer_alone_in_rev-vdW-DF2": {"copies_by_their_bonds": {"C to 1 Mo; C to 2 Mo (×4)": 2, "C to 1 Mo (×4); C to 2 Mo": 2}}, "search": "The learned potential PET-MAD began 18 scans and 40 guesses with the bonds half made, tried tops in 112 further arrangements of the spectators, and refined the lowest. Another search began from a low pose of N2H4* that DFT had relaxed. DFT tried only the lowest few paths, and a lower one may exist. Moves between sites, of the spectators too, are taken to be faster than the step.", "known_errors": ["Against 15 barriers of small molecules on Ru, Rh, Ir and NiAl, derived from measurements (three are those of functionals that match molecular beams, one of them RPBE), the mean absolute error was 0.41 eV (46% of the mean size) in rev-vdW-DF2, 0.50 (55%) in r²SCAN+rVV10, 0.35 (39%) in optB88-vdW and 0.16 (18%) in RPBE. On average rev-vdW-DF2 put the 7 from the gas 0.56 eV (77%) too low, the 5 splittings on the surface 0.29 eV (31%) too low and the 3 recombinations 0.28 eV (22%) too high. In rev-vdW-DF2, 29 differences between them of over 0.2 eV (0.87 on average) were 58% off, and 86% had the right sign. So rev-vdW-DF2 missed our pass mark (0.2 eV and 25%, with differences under 50% off and 85% right in sign). RPBE met it. Trends between faces are barely tested. No measured case had a halogen, a precursor or a large ligand, or was on Mo or a silicide.", "That check is of clean faces. Among spectators only two values were checked, water's binding among O on Ru and CO's barrier to burning among O on Rh (with 0.44 of a layer, against the measured 0.5), and the mean absolute error was 0.18 eV (20% of the mean size) in rev-vdW-DF2, 0.33 (37%) in r²SCAN+rVV10, 0.18 (21%) in optB88-vdW and 0.27 (30%) in RPBE. These are too few for a pass.", "A lower arrangement may exist. A fragment that is no step's reactant has seldom had such a start.", "Of 161 random states and tops on covered faces, a search twice as long from another seed found one lower by over 0.1 eV for 29 (18%), by 1.12 eV at most, and only a higher one for 25. It found one for 1 of the 2 that had none.", "In 14 random cases with no spin in the narrower cells, VASP's r²SCAN+rVV10 gave the saddles' heights over their two ends within 0.008 eV of this program's on average (1.0% of their mean size), and 0.04 eV at worst."], "outcome": "The top is a saddle that was converged on DFT's forces, with a negative curvature along its mode. DFT relaxations from its two sides gave the structures before and after it. Those could stop at 0.05 eV/Å, so either may be a shelf and no true minimum.", "top_above_the_reactants_eV": {"covered": {"rev-vdW-DF2": 0.37, "r²SCAN+rVV10": 0.47, "optB88-vdW": 0.32, "RPBE": 0.41, "range": "0.15 eV, 38% of their mean size (0.15 eV without RPBE)"}, "clean": {"rev-vdW-DF2": 0.15, "r²SCAN+rVV10": 0.21, "optB88-vdW": 0.12, "RPBE": 0.12}}, "top_above_the_free_molecule_eV": {"covered": {"rev-vdW-DF2": -1.12, "r²SCAN+rVV10": -1.18, "optB88-vdW": -1.25, "RPBE": -0.09, "range": "1.16 eV, 127% of their mean size (0.13 eV without RPBE)", "signs": "agree"}, "clean": {"rev-vdW-DF2": -1.72, "r²SCAN+rVV10": -1.85, "optB88-vdW": -1.73, "RPBE": -1.02}}, "top_above_the_products_eV": {"covered": {"rev-vdW-DF2": 3.55, "r²SCAN+rVV10": 3.94, "optB88-vdW": 3.52, "RPBE": 3.68, "range": "0.42 eV, 11% of their mean size (0.42 eV without RPBE)"}, "clean": {"rev-vdW-DF2": 3.62, "r²SCAN+rVV10": 3.94, "optB88-vdW": 3.64, "RPBE": 3.62}}, "reaction_energy_eV": {"covered": {"rev-vdW-DF2": -3.19, "r²SCAN+rVV10": -3.47, "optB88-vdW": -3.2, "RPBE": -3.27, "range": "0.28 eV, 9% of their mean size (0.28 eV without RPBE)", "signs": "agree"}, "clean": {"rev-vdW-DF2": -3.47, "r²SCAN+rVV10": -3.73, "optB88-vdW": -3.52, "RPBE": -3.5}}, "rise_of_the_top_from_the_clean_face_eV": {"rev-vdW-DF2": 0.6, "r²SCAN+rVV10": 0.66, "optB88-vdW": 0.48, "RPBE": 0.93, "range": "0.45 eV, 67% of their mean size (0.18 eV without RPBE)", "signs": "agree"}, "rates": {"about": "By transition-state theory, at kT/h over the highest in free energy of the top and the two sides, with no tunnelling, diffusion or count of equivalent paths. Where two fragments meet, a constant is per site, and is to be multiplied by both coverages. The adsorbate's atoms vibrate harmonically on a rigid slab, with imaginary modes and those under 50 cm⁻¹ raised to that, which understates the entropy of what is loosely bound. They leave out the layer's own vibrations and the entropy of its arrangements.", "°C": [200, 300, 400], "forward": {"rev-vdW-DF2_zero_point_change_to_the_top_eV": -0.1, "rev-vdW-DF2_prefactor_over_the_top_at_300_°C_per_s": "9.9e+12", "log10_rate_constant_per_s": {"rev-vdW-DF2": [10.1, 10.6, 11.1], "r²SCAN+rVV10": [9.0, 9.8, 10.3], "optB88-vdW": [10.6, 11.1, 11.4], "RPBE": [9.5, 10.2, 10.7], "range": [1.6, 1.3, 1.1], "range_without_RPBE": [1.6, 1.3, 1.1]}}, "backward": {"rev-vdW-DF2_zero_point_change_to_the_top_eV": -0.02, "rev-vdW-DF2_prefactor_over_the_top_at_300_°C_per_s": "4.9e+12", "log10_rate_constant_per_s": {"rev-vdW-DF2": [-24.9, -18.4, -13.7], "r²SCAN+rVV10": [-29.0, -21.7, -16.6], "optB88-vdW": [-24.6, -18.1, -13.5], "RPBE": [-26.3, -19.5, -14.7], "range": [4.4, 3.6, 3.1], "range_without_RPBE": [4.4, 3.6, 3.1]}}, "from_the_gas": {"about": "Of an ideal gas that is trapped at every collision, and then either leaves or takes this step, on 15 sites a nm². It assumes a free way to where the path begins, which may be a ready hole in the layer, so the real chance may be orders of magnitude lower.", "collisions_per_site_and_s_at_10_Pa": [14000.0, 13000.0, 12000.0], "log10_chance_per_collision_if_the_way_in_is_free": {"rev-vdW-DF2": [0.0, 0.0, 0.0], "r²SCAN+rVV10": [0.0, 0.0, 0.0], "optB88-vdW": [0.0, 0.0, 0.0], "RPBE": [-2.8, -2.9, -3.0], "range": [2.8, 2.9, 3.0], "range_without_RPBE": [0.0, 0.0, 0.0]}}}, "in_rev-vdW-DF2": {"apart": {"N2H4*": "N to 1 Mo (×2)", "NH2*": "N to 2 Mo"}, "along_the_path": {"before": {"eV_against_the_top_on_the_structures_mesh": -0.36, "parting_N1–N4_Å": 1.47, "bonded": "N to 1 Mo (×2)"}, "top": {"eV_against_the_top_on_the_structures_mesh": 0.0, "parting_N1–N4_Å": 1.82, "bonded": "N to 1 Mo (×2)"}, "after": {"eV_against_the_top_on_the_structures_mesh": -2.67, "parting_N1–N4_Å": 2.98, "bonded": "N to 2 Mo (×2)"}}, "at_the_top": {"bonds_to_the_slab_Å": {"N1–Mo(s)": [2.17], "N4–Mo(s)": [2.15]}, "own_bonds_Å": {"N1–H2": 1.03, "N1–H3": 1.03, "N1–N4": 1.82, "N4–H5": 1.03, "N4–H6": 1.03}, "bader_charge_e": -0.31, "bader_charges_e": {"N1": -0.85, "H2": 0.34, "H3": 0.36, "N4": -0.85, "H5": 0.34, "H6": 0.36}, "work_function_eV": {"the_layer_alone": 3.46, "with_it": 3.31}, "wavenumbers_cm-1": "550i 149 163 211 365 380 494 505 784 852 890 915 1401 1426 3195 3202 3349 3352", "to_the_nearest_spectators_Å": ["H5–H(l) 2.05", "H2–H(l) 2.12", "H6–H(l) 2.29"], "structure_Å": "N1 0.00 0.00 1.03; H2 -0.08 0.51 1.92; H3 0.71 -0.75 1.14; N4 -1.53 -1.00 0.98; H5 -2.00 -0.81 1.87; H6 -1.09 -1.93 1.00; Mo(s) 0.08 0.90 -0.95; Mo(s) -2.37 -0.48 -0.94; H(l) -2.40 1.09 2.52; H(l) 1.44 1.96 2.18; H(l) -0.44 -3.97 1.83"}}, "notes": ["Some of the clean face's values are from a cell of another width."], "doubts": ["The barrier to getting through the layer from the gas has no estimate here, and may be what limits this step."], "run_times": ["a search for a fragment's layers with the learned potential PET-MAD (189 atoms): 6,942 s on 16 vCPUs (AMD EPYC).", "anneals by molecular dynamics, and relaxations with a learned potential, and not DFT (139 atoms): 116 s on one shared H100.", "relaxations with a learned potential, and not DFT (139 atoms): 2 s on one shared H100.", "rev-vdW-DF2 relaxation of a slab in our DFT code, 4 runs (139 atoms): 289 to 945 s each on 16 vCPUs (AMD EPYC).", "rev-vdW-DF2 single point on a slab in our DFT code, with a search for lower electronic states, 4 runs (139 to 145 atoms): 64 to 1,663 s each on 16 vCPUs (AMD EPYC, Intel Xeon).", "a search for a fragment's poses with the learned potential PET-MAD (105 atoms): 317 s on 16 vCPUs (Intel Xeon).", "a search for a step's saddles with the learned potential PET-MAD, 4 runs (105 to 145 atoms): 922 to 2,663 s each on 16 vCPUs (AMD EPYC, Intel Xeon).", "a search for a fragment's poses among spectators with the learned potential PET-MAD (145 atoms): 514 s on 16 vCPUs (Intel Xeon).", "rev-vdW-DF2 search for a saddle and its ends in our DFT code, with the learned potential PET-MAD choosing the steps, 3 runs (145 atoms): 1,617 to 1,641 s each on 16 vCPUs (AMD EPYC, Intel Xeon).", "r²SCAN+rVV10 single point on a slab in our DFT code, with a search for lower electronic states, 2 runs (139 to 145 atoms): 346 to 521 s each on 16 vCPUs (AMD EPYC, Intel Xeon).", "optB88-vdW single point on a slab in our DFT code, with a search for lower electronic states, 2 runs (139 to 145 atoms): 95 to 188 s each on 16 vCPUs (Intel Xeon).", "RPBE single point on a slab in our DFT code, with a search for lower electronic states, 2 runs (139 to 145 atoms): 71 to 75 s each on 16 vCPUs (AMD EPYC, Intel Xeon).", "rev-vdW-DF2 force constants of an adsorbate by finite differences in our DFT code (145 atoms): 1,636 s on 16 vCPUs (Intel Xeon)."]}